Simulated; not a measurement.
{"formula": "RhAl", "space_group": "Pm-3m", "property": "relaxed structure and ground state", "method": {"name": "BEEF-vdW", "program": "VASP 6.6.1", "in_general": "The crystal is relaxed with density functional theory in VASP, a plane-wave PAW code, using BEEF-vdW, a nonlocal van der Waals functional that was trained on molecules, solids and surfaces, with spin. DFT starts from a learned potential's guess (PET-MAD or PET-OMat) where that lies near the starting structure, and from the starting structure too where the guess goes far. A few collinear magnetic orders are tried wherever a moment survives, and the relaxation keeps the starting symmetry unless such an order lowers it. All this is at 0 K, for perfectly ordered crystals, without zero-point energy, spin–orbit coupling or a Hubbard U. VASP gives the energies, forces and stresses, and our own optimiser moves the atoms and the cell, with the stress corrected for the finite cutoff."}, "structure": {"cell": {"a": 3.009}, "sites": [["Rh", "1a", 0, 0, 0], ["Al", "1b", 0.5, 0.5, 0.5]], "relaxed_in": "BEEF-vdW", "starting_structure": "a calculated one from the Materials Project", "before_relaxation": {"space_group": "Pm-3m", "cell": {"a": 2.977}, "sites": [["Rh", "1a", 0, 0, 0], ["Al", "1b", 0.5, 0.5, 0.5]]}}, "values": {"volume_Å3_per_atom": 13.63, "density_g_per_cm3": 7.91, "formation_energy_eV_per_atom": -1.084, "band_gap_eV": 0.0, "magnetic_order": "none"}, "notes_on_the_results": {"notes": ["Relaxed RhAl: space group Pm-3m, 2 atoms in the primitive cell, 13.63 Å³ per atom, 7.91 g/cm³", "Neighbours: Rh has 8 Al at 2.61 Å and 6 Rh at 3.01 Å. Al has 8 Rh at 2.61 Å and 6 Al at 3.01 Å.", "Formation energy: −1.084 eV per atom, from fcc Rh (space group Fm-3m) and fcc Al (space group Fm-3m).", "Magnetism: no moments. No lower state came from starting with parallel spins.", "Band gap (BEEF-vdW): none, so it is a metal. The density of states at the Fermi level, averaged over about 0.1 eV, is 0.26 per eV per atom."]}, "run_times": {"this_calculation": ["VASP, BEEF-vdW single point, 3 runs (2 atoms, light settings): from 9 s (1,458 k-points) to 22 s (1,458 k-points, spin-polarised) on 16 vCPUs, summing to 52 s.", "The learned potential PET-OMat, finite-difference Hessian to precondition DFT's relaxation, 2 runs (2 atoms): 8 to 9 s each on 4 vCPUs (AMD EPYC).", "VASP, BEEF-vdW relaxation, 2 runs (2 atoms, 3 steps): 38 s (13×13×13 k-mesh) and 68 s (4,000 k-points) on 16 vCPUs (AMD EPYC).", "VASP, BEEF-vdW single point with band energies (2 atoms, 1,458 k-points, bands at 146 k-points): 26 s on 16 vCPUs (AMD EPYC).", "Together these used 50 vCPU-minutes."]}}